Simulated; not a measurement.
{"formula": "EuRhGeH", "space_group": "P4/nmm", "property": "relaxed structure and formation energy", "method": {"name": "r²SCAN", "program": "dft", "known_error": "On compounds other than oxides and halides in our tests, it missed measured formation enthalpies by 0.06 eV per atom and volumes by 1.6% on average. Its competing phases and elements may have used any of our builds. Put on one zero, their energies agreed within 0.13 meV per atom in nine of ten, but about one magnetic run in fifty ended in another state."}, "notes": ["A learned potential took the relaxation's first steps, and DFT finished it. No distortion of lower symmetry was looked for, except any that an order of spins or orbitals brings, so the crystal may be unstable against one.", "The hull is built from a list of measured and predicted phases of these elements, in the same method. Most of those were relaxed by a learned potential and then loosely by DFT, which in a few left the potential's cell as it was.", "In our tests the cohesive energies of 22 transition metals missed by 0.4 eV per atom on average, and a compound carries its elements' errors in proportion.", "The states at the Fermi level are averaged over about 0.1 eV.", "The formation energy leaves out zero-point energy, which matters with so much hydrogen.", "Our list of phases has no other structure of this formula, so none was compared.", "r²SCAN puts Eu's filled 4f levels too high, which narrows the gap of a compound of divalent Eu or closes it, and its volume can be 5% too small. It also binds trivalent Eu too weakly, by about 0.6 eV for each Eu atom beyond its usual error, in our test against measurement.", "r²SCAN can choose the wrong magnetic order in a metal."], "structure": {"origin_choice": 2, "cell": {"a": 4.103, "c": 7.975}, "sites": [["Eu", "2c", 0.25, 0.25, 0.3461], ["Rh", "2a", 0.75, 0.25, 0], ["Ge", "2c", 0.25, 0.25, 0.8345], ["H", "2b", 0.75, 0.25, 0.5]], "relaxed_in": "r²SCAN", "before_relaxation": {"source": "a guess, made by putting other elements into another crystal's structure, and relaxing or resizing it with learned potentials", "space_group": "P4/nmm", "origin_choice": 2, "cell": {"a": 4.109, "c": 7.799}, "sites": [["Eu", "2c", 0.25, 0.25, 0.3482], ["Rh", "2a", 0.75, 0.25, 0], ["Ge", "2c", 0.25, 0.25, 0.8298], ["H", "2b", 0.75, 0.25, 0.5]]}}, "values": {"formation_energy_eV_per_atom": -0.834, "energy_above_hull_meV_per_atom": 0, "cohesive_energy_eV_per_atom": 4.29, "band_gap_eV": 0.0, "states_at_fermi_level_per_eV_per_atom": 0.71, "unenhanced_sommerfeld_coefficient_mJ_per_K2_per_mol_of_atoms": 1.68, "density_g_per_cm3": 8.13, "volume_Å3_per_atom": 16.78, "magnetic_order": "ferromagnetic", "kind_of_order_is_decided_in_this_method": true, "net_moment_μB_per_formula_unit": 6.82, "dimensions_of_bonding": 3, "is_polar": false, "nearest_neighbours_Å": {"Eu–H": 2.39, "Rh–Ge": 2.44}, "neighbours": {"Eu": "4 H at 2.39 Å, 4 Ge at 3.24 Å, 4 Rh at 3.44 Å and 4 Eu at 3.80 Å", "Rh": "4 Ge at 2.44 Å, 4 Rh at 2.90 Å and 4 Eu at 3.44 Å", "Ge": "4 Rh at 2.44 Å and 4 Eu at 3.24 Å", "H": "4 Eu at 2.39 Å [HEu₄ tetrahedron, angles 105 to 118°]"}, "shortest_distances_of_other_pairs_Å": {"Ge–Ge": 3.92}, "lowest_mixture_of_other_formulas": [{"formula": "EuRh2Ge2", "space_group": "I4/mmm", "share_of_atoms": 0.625, "formation_energy_eV_per_atom": -0.897, "structure_is_from": "the Materials Project"}, {"formula": "EuH2", "space_group": "Pnma", "share_of_atoms": 0.375, "formation_energy_eV_per_atom": -0.683, "structure_is_from": "the Materials Project"}], "energy_above_that_mixture_meV_per_atom": -17}, "notes_on_the_results": {"notes": ["Through its 4 H, Eu shares edges with 4 Eu, and corners with 4 Eu (Eu–H–Eu 118°). That count leaves out Rh and Ge.", "The formation energy is relative to distorted bcc Eu (antiferromagnetic in r²SCAN), fcc Rh, diamond Ge and H₂ molecules.", "The relaxed crystal is itself among the listed phases, one built by analogy with a form of LaRhGeH."]}, "run_times": {"relaxation_and_ground_state": ["The learned potential PET-OMat, first guess at the structure, which DFT may not use (8 atoms): 16 s on 4 vCPUs (Intel Xeon).", "r²SCAN single point, 6 runs (8 atoms, spin-polarised): from 14 s (64 k-points) to 35 s (648 k-points) on 4 vCPUs (Intel Xeon), summing to 2.5 min.", "r²SCAN single point, 8 runs (spin-polarised): from 6 s (16 atoms, 196 k-points, light settings) to 4.6 min (32 atoms, 256 k-points) on 16 vCPUs, summing to 7.4 min.", "r²SCAN relaxation (8 atoms, 294 k-points, spin-polarised, 6 steps): 21 s on 16 vCPUs (Intel Xeon).", "r²SCAN single point with band energies (8 atoms, 1,024 k-points, bands at 160 k-points, spin-polarised): 30 s on 16 vCPUs (Intel Xeon).", "Together these used 2.4 vCPU-hours."]}}